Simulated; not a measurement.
{"property": "binding energies and charge levels of a defect pair", "host": "α-Al₂O₃", "formula": "Al2O3", "space_group": "R-3c", "defect": "N on a site of O next to an interstitial Cu", "symbol": "N_O–Cu_i", "method": "The defects' values and the gaps are calculated by DFT, and not measured. The main ones are the hybrid HSE06's, with PBE0's and r²SCAN's beside them where those were obtained. The program is the DFT code, a plane-wave PAW code, at 420 eV, with one mean-value k-point in each supercell. In every functional the cell is held at r²SCAN's lattice, and the host's sites and the distances between them are r²SCAN's. At each charge r²SCAN relaxed many starts in the small cell (sites, bonds made or broken, spins and random moves), and the best of those in the main cell. HSE06 then relaxed the best few at the charges that might be stable, with further starts where a carrier might settle on one atom. PBE0, whose gap is wider, relaxed HSE06's lowest states again. Charged cells have Kumagai and Oba's correction (Phys. Rev. B 89, 195205), by our own code, with the static permittivity. Band edges are the perfect crystal's in the same functional, a hybrid's from a coarse mesh plus r²SCAN's change to a fine one, and they aren't shifted to the measured gap. As a check of the size, r²SCAN's lowest structures were relaxed again in the large cell. There is no spin–orbit coupling, dispersion term or vibrational energy. Each run's spin is collinear and fixed. Open shells with no net spin were tried only on dangling bonds in a covalent crystal, or where some moments had turned over by themselves. Holes on separate anions were mostly tried only with parallel spins, so their net spin is undecided.", "known_error": "Against 60 measured levels of pairs, most of them in Si and none a deep one in an oxide, this method's HSE06 missed by 0.09 eV on average and by at most 0.42, so close levels or spins may be in the wrong order, and 14 of the 60 came out metastable or at or beyond a band's edge. Against 18 measured binding energies HSE06 missed by 0.21 eV on average and by at most 0.74, nearly always binding too strongly. Other functionals' values weren't checked against measurements. Levels in wide-gap oxides and nitrides are probably less sure, since they move with the share of exact exchange. The large cell moved about 95% of r²SCAN's levels and bindings by 0.09 eV or less, though it tends to move a layered host's further. Searching 61 defects again, with three times the random moves, found a lower state in HSE06 for 5 of them, by 0.2 to 0.5 eV, and at 7 of 183 stable charges.", "definitions": "The two parts are nearest neighbours of their kinds of site, and an interstitial lies beside its partner or on an atom beside it. A binding energy is the separate parts' energy less the pair's, so it's positive where they attract. At a fixed charge the parts share it in the cheapest way that their counted states allow, which may leave a hole (h⁺) or an electron (e⁻) to the crystal. At a given Fermi level each has its own stable charge, and electrons come and go at that level. A neutral defect is the lowest of its neutral state and its charged ones with their carriers given to the crystal, at the band's edge or self-trapped. Each charge has the lowest sites, shape and spin that were found for it, so a level may join states on unlike sites. Levels are thermodynamic. Stable charges, structures and unlabelled values are HSE06's. A level at or just beyond an edge is of a localised state, and may lie inside the real gap, above all where HSE06's is too narrow. Another functional's values are for the same charges, from its own valence band, and may lie outside its own gap. They're left out where no such state was obtained in it, or its lowest isn't counted. A state isn't counted if a carrier has over 30% of its weight spread on the far half of the atoms, so shallow, hydrogen-like levels are missing, and such a donor or acceptor shows as charged across the gap. Nor is one in which the host breaks down at an extreme charge, by joining its anions with more holes than the parts bring or by further atoms leaving their sites, though most that have a milder charge's shape do count, as do most pairs with v_O at +2. Such states weren't searched in full. A state's energy is its cell's less the perfect cell's, with its electrons exchanged at the valence band's top and no reservoir for its atoms. Its nearest atoms are in Å from its middle. An atom's moment is the spin in its share of the cell, which can be a neighbour's dangling bond's. A small v is a vacancy.", "notes_with_values_in_HSE06_unless_they_name_another_method": ["Some of these results are doubtful; see the notes after them."], "band_gap_eV": {"HSE06": 8.11, "PBE0": 8.86, "r2SCAN": 7.14}, "binding_energies": {"at_fixed_charge": [{"reaction": "N_O(+3) + Cu_i(+2) → N_O–Cu_i(+5)", "binding_eV": {"HSE06": -1.68, "PBE0": -1.68, "r2SCAN": -1.51, "r2SCAN_in_the_large_cell": -1.45}}, {"reaction": "N_O(+1) + Cu_i(+2) → N_O–Cu_i(+3)", "binding_eV": {"HSE06": 0.12, "PBE0": 0.11, "r2SCAN": 0.68, "r2SCAN_in_the_large_cell": 0.67}}, {"reaction": "N_O(0) + Cu_i(+2) → N_O–Cu_i(+2)", "binding_eV": {"HSE06": 0.76, "PBE0": 0.75, "r2SCAN": 1.11, "r2SCAN_in_the_large_cell": 1.11}}, {"reaction": "N_O(0) + Cu_i(+1) → N_O–Cu_i(+1)", "binding_eV": {"HSE06": 1.94, "PBE0": 1.93, "r2SCAN": 2.01, "r2SCAN_in_the_large_cell": 2.02}}, {"reaction": "N_O(-1) + Cu_i(+1) → N_O–Cu_i(0)", "binding_eV": {"HSE06": 1.07, "PBE0": 1.06, "r2SCAN": 1.1, "r2SCAN_in_the_large_cell": 1.1}}, {"reaction": "N_O(-1) + Cu_i(-1) → N_O–Cu_i(-2)", "binding_eV": {"HSE06": 0.28, "PBE0": 0.28, "r2SCAN": 0.25, "r2SCAN_in_the_large_cell": 0.26}}], "by_fermi_level_in_HSE06": [{"fermi_level": "the valence band's top", "reaction": "N_O(+4) + Cu_i(+3) + 2 e⁻ → N_O–Cu_i(+5)", "binding_eV": {"HSE06": -2.64}}, {"fermi_level": "mid-gap", "reaction": "N_O(-1) + Cu_i(+1) → N_O–Cu_i(0)", "binding_eV": {"HSE06": 1.07}}, {"fermi_level": "the conduction band's bottom", "reaction": "N_O(-1) + Cu_i(-1) → N_O–Cu_i(-2)", "binding_eV": {"HSE06": 0.28}}], "between_neutral_defects_in_HSE06": {"binding_eV": {"HSE06": 5.84}, "with_their_carriers_in_the_crystal": []}}, "stable_charges_in_HSE06": [5, 3, 2, 1, 0, -2], "charge_transition_levels": [{"transition": "(+5/+3)", "above_valence_band_eV": {"HSE06": 0.14, "PBE0": 0.53, "r2SCAN": -1.08, "r2SCAN_in_the_large_cell": -1.05}, "below_conduction_band_in_HSE06_eV": 7.97}, {"transition": "(+3/+2)", "above_valence_band_eV": {"HSE06": 0.63, "PBE0": 1.01, "r2SCAN": 0.1, "r2SCAN_in_the_large_cell": 0.1}, "below_conduction_band_in_HSE06_eV": 7.48}, {"transition": "(+2/+1)", "above_valence_band_eV": {"HSE06": 1.6, "PBE0": 1.98, "r2SCAN": 1.14, "r2SCAN_in_the_large_cell": 1.15}, "below_conduction_band_in_HSE06_eV": 6.51}, {"transition": "(+1/0)", "above_valence_band_eV": {"HSE06": 3.81, "PBE0": 4.19, "r2SCAN": 3.14, "r2SCAN_in_the_large_cell": 3.15}, "below_conduction_band_in_HSE06_eV": 4.3}, {"transition": "(0/-2)", "above_valence_band_eV": {"HSE06": 7.63, "PBE0": 8.01, "r2SCAN": 6.79, "r2SCAN_in_the_large_cell": 6.78}, "below_conduction_band_in_HSE06_eV": 0.48}], "levels_of_metastable_charges_between": [{"transition": "(+5/+4)", "above_valence_band_eV": {"HSE06": 0.19, "r2SCAN": -1.33}, "below_conduction_band_in_HSE06_eV": 7.91}, {"transition": "(+4/+3)", "above_valence_band_eV": {"HSE06": 0.08, "r2SCAN": -0.83}, "below_conduction_band_in_HSE06_eV": 8.02}, {"transition": "(-1/-2)", "above_valence_band_eV": {"HSE06": 7.12, "r2SCAN": 6.33}, "below_conduction_band_in_HSE06_eV": 0.98}], "parts_alone": {"N_O": {"stable_charges_in_HSE06": [4, 3, 2, 1, 0, -1], "charge_transition_levels": [{"transition": "(+4/+3)", "above_valence_band_eV": {"HSE06": 0.18, "PBE0": 0.57, "r2SCAN": -0.63, "r2SCAN_in_the_large_cell": -0.61}, "below_conduction_band_in_HSE06_eV": 7.92}, {"transition": "(+3/+2)", "above_valence_band_eV": {"HSE06": 0.97, "PBE0": 1.35, "r2SCAN": -0.07, "r2SCAN_in_the_large_cell": -0.07}, "below_conduction_band_in_HSE06_eV": 7.14}, {"transition": "(+2/+1)", "above_valence_band_eV": {"HSE06": 1.11, "PBE0": 1.5, "r2SCAN": 0.1, "r2SCAN_in_the_large_cell": 0.1}, "below_conduction_band_in_HSE06_eV": 7.0}, {"transition": "(+1/0)", "above_valence_band_eV": {"HSE06": 1.27, "PBE0": 1.65, "r2SCAN": 0.53, "r2SCAN_in_the_large_cell": 0.54}, "below_conduction_band_in_HSE06_eV": 6.84}, {"transition": "(0/-1)", "above_valence_band_eV": {"HSE06": 2.94, "PBE0": 3.32, "r2SCAN": 2.23, "r2SCAN_in_the_large_cell": 2.23}, "below_conduction_band_in_HSE06_eV": 5.17}]}, "Cu_i": {"stable_charges_in_HSE06": [3, 2, 1, -1], "charge_transition_levels": [{"transition": "(+3/+2)", "above_valence_band_eV": {"HSE06": 0.78, "PBE0": 1.16, "r2SCAN": 0.44, "r2SCAN_in_the_large_cell": 0.47}, "below_conduction_band_in_HSE06_eV": 7.33}, {"transition": "(+2/+1)", "above_valence_band_eV": {"HSE06": 2.78, "PBE0": 3.17, "r2SCAN": 2.05, "r2SCAN_in_the_large_cell": 2.06}, "below_conduction_band_in_HSE06_eV": 5.33}, {"transition": "(+1/-1)", "above_valence_band_eV": {"HSE06": 7.24, "PBE0": 7.62, "r2SCAN": 6.36, "r2SCAN_in_the_large_cell": 6.36}, "below_conduction_band_in_HSE06_eV": 0.87}], "levels_of_metastable_charges_between": [{"transition": "(+1/0)", "above_valence_band_eV": {"HSE06": 7.71, "PBE0": 8.1, "r2SCAN": 6.81, "r2SCAN_in_the_large_cell": 6.8}, "below_conduction_band_in_HSE06_eV": 0.4}, {"transition": "(0/-1)", "above_valence_band_eV": {"HSE06": 6.76, "PBE0": 7.14, "r2SCAN": 5.92, "r2SCAN_in_the_large_cell": 5.91}, "below_conduction_band_in_HSE06_eV": 1.34}]}}, "states": [{"method": "HSE06", "charge": 7, "stable_for_fermi_levels_eV": null, "net_spin_μB": 3, "structure": "One Cu lies between the sites, with 6 O at 1.89 to 1.92 Å and 2 Al at 2.29 to 2.30 Å. One N lies between the sites, with 2 O at 1.34 to 1.36 Å and 1 Al at 2.20 Å. A 4-fold site of O is empty, 3.34 Å from the Cu and 1.31 Å from the N. Those two atoms are 3.88 Å apart. Of the host's other atoms, these have drawn apart: Al–O from 1.97 to 2.77 Å. Its largest moments, in μB, are 1.01 on Cu, 0.61 on N, 0.17 on O, 0.17 on O, 0.17 on O and 0.15 on O.", "energy_eV": {"HSE06": -6439.129}, "of_which_Kumagai_Oba_correction_eV": 9.03}, {"method": "HSE06", "charge": 6, "stable_for_fermi_levels_eV": null, "net_spin_μB": 2, "structure": "One Cu lies between the sites, with 5 O at 1.89 to 2.11 Å and 2 Al at 2.27 to 2.30 Å. One N lies between the sites, with 2 O at 1.33 to 1.37 Å. A 4-fold site of O is empty, 1.84 Å from the Cu and 1.35 Å from the N. Those two atoms are 2.79 Å apart. Of the host's other atoms, these have drawn apart: O–Al from 1.97 to 2.74 Å. Its largest moments, in μB, are 0.66 on Cu, 0.61 on N, 0.15 on O and 0.10 on O.", "energy_eV": {"HSE06": -6440.047}, "of_which_Kumagai_Oba_correction_eV": 6.771}, {"method": "HSE06", "charge": 5, "stable_for_fermi_levels_eV": [0.0, 0.14], "net_spin_μB": 1, "structure": "One Cu lies between the sites, with 5 O at 1.90 to 2.11 Å and 2 Al at 2.26 to 2.29 Å. One N lies between the sites, with 2 O at 1.45 to 1.48 Å and 3 Al at 2.13 to 2.26 Å. A 4-fold site of O is empty, 1.86 Å from the Cu and 1.14 Å from the N. Those two atoms are 2.63 Å apart. Of the host's other atoms, these have drawn apart: O–Al from 1.97 to 2.72 Å and Al–O from 1.97 to 2.57 Å. Its largest moments, in μB, are 0.66 on Cu.", "energy_eV": {"HSE06": -6440.582}, "of_which_Kumagai_Oba_correction_eV": 4.801, "nearest_atoms": ["Cu 0.66 0.88 -0.97", "N -0.66 -0.35 0.94", "O -0.82 -1.47 1.84", "O -0.84 0.75 1.92", "O 1.51 -0.41 -2.07", "O -0.90 0.88 -2.06", "O -0.09 2.27 0.10", "O 2.30 0.97 0.06", "Al -1.90 -0.41 -0.79", "O 1.49 2.41 -2.17", "Al 0.95 -1.85 1.42", "Al 0.92 1.05 1.27", "Al 0.74 -1.96 -1.41", "Al 0.75 0.98 -3.26", "O 0.02 -2.95 0.03", "O 2.13 -1.74 0.02", "Al -1.78 -0.42 3.19", "O -0.93 -1.63 -2.05", "O -2.46 1.16 -0.04", "O 1.50 -0.30 2.32"], "next_state_found": {"method": "HSE06", "higher_by_eV": {"HSE06": 0.55}, "net_spin_μB": 3, "structure": "One N lies 0.64 Å from a 4-fold site of O, with 1 O at 1.43 Å and 3 Al at 1.97 to 2.09 Å. One Cu lies between the sites, with 6 O at 1.90 to 1.92 Å and 2 Al at 2.28 to 2.29 Å. Those two atoms are 3.64 Å apart. Of the host's other atoms, these have drawn apart: Al–O from 1.97 to 2.88 Å. Its largest moments, in μB, are 1.01 on Cu, 0.72 on N, 0.16 on O, 0.16 on O, 0.16 on O and 0.15 on O."}}, {"method": "HSE06", "charge": 4, "stable_for_fermi_levels_eV": null, "net_spin_μB": 2, "structure": "One Cu lies between the sites, with 5 O at 1.91 to 2.11 Å, 2 Al at 2.27 to 2.29 Å and 1 N at 2.44 Å. One N lies 0.71 Å from a 4-fold site of O, with 1 O at 1.43 Å and 3 Al at 1.99 to 2.21 Å. Those two atoms are 2.44 Å apart. Of the host's other atoms, these have drawn apart: O–Al from 1.97 to 2.82 Å. Its largest moments, in μB, are 0.72 on N and 0.67 on Cu.", "energy_eV": {"HSE06": -6440.388}, "of_which_Kumagai_Oba_correction_eV": 3.199}, {"method": "HSE06", "charge": 3, "stable_for_fermi_levels_eV": [0.14, 0.63], "net_spin_μB": 3, "structure": "One N lies on a 4-fold site of O, with 1 Cu at 1.92 Å and 4 Al at 1.96 to 2.27 Å. One Cu lies between the sites, with 5 O at 1.91 to 1.98 Å, 1 N at 1.92 Å and 2 Al at 2.28 to 2.30 Å. Those two atoms are 1.92 Å apart. Its largest moments, in μB, are 1.05 on N, 0.95 on Cu, 0.17 on O, 0.15 on O, 0.15 on O and 0.14 on O.", "energy_eV": {"HSE06": -6440.304}, "of_which_Kumagai_Oba_correction_eV": 1.958, "nearest_atoms": ["N -0.38 0.68 -0.57", "Cu 0.38 -0.68 0.57", "O -0.41 -2.05 -0.49", "O -1.17 -0.64 1.70", "O 1.21 0.67 1.67", "O 2.01 -0.73 -0.48", "Al -2.08 0.75 0.41", "O 1.17 -2.08 1.71", "Al 0.49 -0.69 -1.71", "Al 0.44 2.10 -1.87", "Al 0.40 2.21 0.91", "Al 0.42 -0.68 2.86", "O 1.81 2.04 -0.46"], "next_state_found": {"method": "HSE06", "higher_by_eV": {"HSE06": 0.05}, "net_spin_μB": 1, "structure": "One N lies on a 4-fold site of O, with 1 Cu at 1.92 Å and 4 Al at 1.96 to 2.21 Å. One Cu lies between the sites, with 5 O at 1.91 to 1.95 Å, 1 N at 1.92 Å and 2 Al at 2.27 to 2.30 Å. Those two atoms are 1.92 Å apart. Its largest moments, in μB, are 0.88 on Cu, -0.47 on N, 0.17 on O, 0.15 on O, 0.14 on O and 0.10 on O. With opposed moments it may be a broken-symmetry stand-in, in which case the true spin state and the gaps to other spins may differ."}}, {"method": "HSE06", "charge": 2, "stable_for_fermi_levels_eV": [0.63, 1.6], "net_spin_μB": 2, "structure": "One N lies on a 4-fold site of O, with 4 Al at 1.90 to 2.03 Å and 1 Cu at 1.94 Å. One Cu lies between the sites, with 5 O at 1.92 to 2.01 Å, 1 N at 1.94 Å and 2 Al at 2.26 to 2.28 Å. Those two atoms are 1.94 Å apart. Its largest moments, in μB, are 0.91 on Cu, 0.42 on N, 0.14 on O, 0.13 on O, 0.13 on O and 0.13 on O.", "energy_eV": {"HSE06": -6439.677}, "of_which_Kumagai_Oba_correction_eV": 0.965, "nearest_atoms": ["N -0.37 0.71 -0.55", "Cu 0.37 -0.71 0.55", "Al -2.07 0.67 0.29", "O 1.22 0.62 1.66", "O 1.98 -0.78 -0.52", "O -1.20 -0.69 1.67", "O -0.47 -2.09 -0.52", "Al 0.35 -0.68 -1.71", "O 1.14 -2.17 1.69", "Al 0.41 2.04 -1.86", "Al 0.32 2.08 0.77", "Al 0.39 -0.75 2.82", "O -0.35 3.30 -0.53", "O 1.86 2.03 -0.52"], "next_state_found": {"method": "HSE06", "higher_by_eV": {"HSE06": 0.14}, "net_spin_μB": 0, "structure": "One N lies on a 4-fold site of O, with 1 Cu at 1.81 Å and 4 Al at 1.92 to 2.15 Å. One Cu lies between the sites, with 1 N at 1.81 Å, 5 O at 1.88 to 2.02 Å and 2 Al at 2.25 to 2.26 Å. Those two atoms are 1.81 Å apart."}}, {"method": "HSE06", "charge": 1, "stable_for_fermi_levels_eV": [1.6, 3.81], "net_spin_μB": 1, "structure": "One Cu lies between the sites, with 1 N at 1.90 Å, 5 O at 1.96 to 2.05 Å and 2 Al at 2.22 to 2.25 Å. One N lies on a 4-fold site of O, with 4 Al at 1.88 to 2.00 Å and 1 Cu at 1.90 Å. Those two atoms are 1.90 Å apart. Its largest moments, in μB, are 0.62 on Cu and 0.17 on N.", "energy_eV": {"HSE06": -6438.079}, "of_which_Kumagai_Oba_correction_eV": 0.318, "nearest_atoms": ["Cu 0.36 -0.70 0.53", "N -0.36 0.70 -0.53", "Al -2.06 0.67 0.27", "Al 0.32 -0.69 -1.69", "O 1.10 -2.14 1.63", "Al 0.36 2.01 -1.84", "Al 0.32 2.05 0.78", "O 2.05 -0.80 -0.58", "O 1.27 0.68 1.72", "O -1.30 -0.68 1.71", "O -0.56 -2.15 -0.59", "Al 0.35 -0.71 2.78", "O 1.85 2.03 -0.53"]}, {"method": "HSE06", "charge": 0, "stable_for_fermi_levels_eV": [3.81, 7.63], "net_spin_μB": 0, "structure": "One Cu lies between the sites, with 1 N at 1.93 Å, 5 O at 2.04 to 2.17 Å and 2 Al at 2.16 to 2.19 Å. One N lies on a 4-fold site of O, with 4 Al at 1.85 to 1.97 Å and 1 Cu at 1.93 Å. Those two atoms are 1.93 Å apart.", "energy_eV": {"HSE06": -6434.271}, "of_which_Kumagai_Oba_correction_eV": 0, "nearest_atoms": ["Cu 0.33 -0.71 0.57", "N -0.33 0.71 -0.57", "Al -1.97 0.60 0.28", "Al 0.41 1.92 -1.82", "Al 0.42 -0.76 -1.59", "Al 0.40 1.94 0.78", "O -1.29 -0.78 1.80", "O 1.39 0.61 1.77", "O -0.51 -2.29 -0.56", "O 1.19 -2.31 1.71", "O 2.17 -0.92 -0.55", "Al 0.44 -0.83 2.76", "O -0.30 3.26 -0.51", "O 1.93 1.95 -0.49"], "next_state_found": {"method": "HSE06", "higher_by_eV": {"HSE06": 0.5}, "net_spin_μB": 0, "structure": "One N lies on a 4-fold site of O, with 4 Al at 1.81 to 1.92 Å. One Cu lies between the sites, with 6 O at 2.02 to 2.10 Å and 2 Al at 2.17 to 2.23 Å. Those two atoms are 3.56 Å apart."}}, {"method": "HSE06", "charge": -1, "stable_for_fermi_levels_eV": null, "net_spin_μB": 1, "structure": "One N lies on a 4-fold site of O, with 4 Al at 1.86 to 2.01 Å and 1 Cu at 1.93 Å. One Cu lies between the sites, with 1 N at 1.93 Å, 5 O at 2.01 to 2.44 Å and 4 Al at 2.12 to 2.60 Å. Those two atoms are 1.93 Å apart. Of the host's other atoms, these have drawn apart: Al–O from 1.86 to 2.53 Å. Its largest moments, in μB, are 0.26 on Al, 0.24 on Cu, 0.13 on O, 0.11 on O and 0.10 on O.", "energy_eV": {"HSE06": -6426.14}, "of_which_Kumagai_Oba_correction_eV": 0.023}, {"method": "HSE06", "charge": -2, "stable_for_fermi_levels_eV": [7.63, 8.11], "net_spin_μB": 0, "structure": "One O lies between the sites, with 4 Al at 1.80 to 1.95 Å and 2 O at 2.16 to 2.23 Å. One Cu lies between the sites, with 5 O at 2.05 to 2.56 Å, 1 N at 2.07 Å and 5 Al at 2.18 to 2.65 Å. One N lies on a 4-fold site of O, with 4 Al at 1.84 to 1.96 Å and 1 Cu at 2.07 Å. A 4-fold site of O is empty, 1.25 Å from the O, 1.48 Å from the Cu and 2.84 Å from the N. Of the host's other atoms, these have drawn apart: O–Al from 1.97 to 2.64 Å.", "energy_eV": {"HSE06": -6419.017}, "of_which_Kumagai_Oba_correction_eV": 0.323, "nearest_atoms": ["O 0.56 -0.89 -1.05", "Cu 0.15 0.43 0.99", "N -1.63 0.85 0.02", "Al 0.10 -1.74 0.47", "Al -2.36 2.33 0.84", "Al 2.34 -0.43 -1.33", "Al -0.11 0.94 -1.11", "Al 0.10 -1.64 -2.74", "Al -2.42 -0.35 -1.28", "Al -2.35 -0.37 1.37", "Al 2.29 -0.45 1.47", "O -0.91 -0.43 2.53", "O 1.90 -2.01 -2.32", "O 1.70 1.17 2.36", "O -1.00 -0.13 -2.46", "Al -0.02 1.04 3.25", "O 0.76 2.54 0.02", "O 1.44 1.02 -2.21", "O 3.07 0.86 0.01", "O 3.07 -1.68 0.01", "O -0.89 2.39 2.27", "O -1.70 -1.72 0.04", "O -3.89 -0.40 0.02"], "next_state_found": {"method": "HSE06", "higher_by_eV": {"HSE06": 0.08}, "net_spin_μB": 0, "structure": "One O lies between the sites, with 4 Al at 1.80 to 1.96 Å and 2 O at 2.17 to 2.22 Å. One Cu lies between the sites, with 1 N at 2.03 Å, 5 O at 2.03 to 2.57 Å and 5 Al at 2.16 to 2.59 Å. One N lies on a 4-fold site of O, with 4 Al at 1.87 to 1.98 Å and 1 Cu at 2.03 Å. A 4-fold site of O is empty, 1.21 Å from the O, 1.46 Å from the Cu and 2.82 Å from the N."}}], "search": {"charges_tried": [-4, -3, -2, -1, 0, 1, 2, 3, 4, 5, 6, 7, 8], "r2SCAN_relaxations_in_the_small_cell": 874, "r2SCAN_relaxations_in_the_main_cell": 99, "HSE06_relaxations": 47}, "host_crystal": {"lattice": "relaxed in r²SCAN", "primitive_cell_Å": ["-4.7587 0.0000 0.0000", "2.3794 -4.1212 0.0000", "-2.3794 1.3737 4.3315"], "atoms_Å": ["Al -4.7587 0.0000 1.9243", "Al 0.0000 -2.7474 2.4072", "Al -2.3794 -1.3737 0.2415", "Al -2.3794 -1.3737 4.0901", "O -3.3008 0.0000 3.2487", "O -1.4579 -2.7474 1.0829", "O -3.1083 -2.8586 3.2487", "O -1.6504 0.1112 1.0829", "O -0.7289 -1.2626 3.2487", "O -4.0298 -1.4849 1.0829"], "static_permittivity_in_r2SCAN_xx_yy_zz": [9.3, 9.3, 11.3], "supercells": {"small": {"atoms": 80, "nearest_image_Å": 9.5}, "main": {"atoms": 190, "nearest_image_Å": 12.7, "matrix": [[-2, -3, -1], [0, 2, -1], [3, 0, -1]], "k_point": [0.23, -0.23, -0.25]}, "large": {"atoms": 380, "nearest_image_Å": 16.1}}}, "notes_on_the_results": {"notes_with_values_in_HSE06_unless_they_name_another_method": ["N_O–Cu_i(+5) has a charge correction of 4.8 eV, so its energy is less sure.", "N_O–Cu_i(+5) fits a point charge poorly, so its correction may be off by 0.2 eV, by a rough estimate.", "N_O–Cu_i(+3) has another spin within 0.1 eV, so its spin is undecided.", "N_O–Cu_i(-2) has more of the host's atoms off their sites than at 0, so its further carriers may be held by the rearranged host as much as by the defect.", "N_O(+4) has a charge correction of 2.7 eV, so its energy is less sure.", "N_O(+1) has another spin within 0.1 eV, so its spin is undecided.", "N_O(+5) has a state in which atoms of the host have joined or left their sites, which isn't counted, whether the host or a guest holds the further holes. It would lie under the less positive charges for a Fermi level below 0.24 eV.", "Cu_i(-1) has more of the host's atoms off their sites than at +1, so its further carriers may be held by the rearranged host as much as by the defect.", "Cu_i(-3) has a state in which atoms of the host have left their sites to take the further electrons, which isn't counted. It would lie under the more positive charges for a Fermi level above 7.83 eV."]}, "run_times": ["search of many r²SCAN relaxations, four at a time, in the small cell, 16 runs (80 to 81 atoms): 432 to 2,177 s each on 16 vCPUs (AMD EPYC).", "r²SCAN relaxation, in the main cell, 100 runs: 32 to 295 s each on 8 vCPUs (AMD EPYC, Intel Xeon).", "HSE06 band edges, in the primitive cell (10 atoms): 9 s on 32 vCPUs (AMD EPYC).", "r²SCAN band edges, in the primitive cell, 2 runs (10 atoms): 8 to 29 s each on 32 vCPUs (AMD EPYC).", "HSE06 relaxation, in the main cell, 48 runs: 5 to 19 s each on one H100.", "r²SCAN relaxation, in the large cell: 32 s on 32 vCPUs (AMD EPYC).", "r²SCAN relaxation, in the large cell, 6 runs: 6 to 10 s each on one H100.", "PBE0 relaxation, in the main cell, 7 runs: 6 to 10 s each on one H100.", "PBE0 band edges, in the primitive cell (10 atoms): 10 s on 32 vCPUs (AMD EPYC)."]}